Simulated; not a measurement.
{"formula": "NaErS2", "space_group": "R-3m", "property": "Seebeck coefficient against doping and temperature", "of": {"carriers": "electrons"}, "method": {"name": "Boltzmann equation at a constant relaxation time, on HSE06's bands without spin–orbit coupling, as our own script fitted them to its levels and r²SCAN's", "program": "Our DFT code and BoltzTraP2 26.3.1", "known_error": "In our only tests with gaps over 1 eV in r²SCAN, on three oxides and TiCoSb, whose gaps reach 2.2 eV, it fell short of all 14 measured coefficients, typically by a third. Those tests were with spin–orbit coupling."}, "notes": ["BoltzTraP2 interpolated the bands from 306 k-points that symmetry leaves distinct, and misses further points near the edges by about 3 meV.", "Each mass is that of one parabolic band with as many electrons and the same conductivity or Seebeck coefficient.", "The values without an axis are for grains of all orientations side by side.", "While one sign of carrier conducts, the coefficient depends on how the relaxation time changes with energy, and not on its length. The second set of values has scattering in proportion to the density of states, which in doped crystals missed measurements by more, nearly always falling short, and sometimes had the wrong sign.", "The highest power factor is sought among the dopings of 10¹⁷ to 10²¹ per cm³ that give the coefficient the carriers' own sign, and leave the Fermi level within 0.5 eV of the gap.", "Doping only moves the Fermi level in the static crystal's bands, which is crude at 10²¹ per cm³. Phonon drag and polarons are left out, and whether the crystal can be so doped or so heated isn't calculated.", "The remaining notes are on the crystal's structure and ground state.", "Er is calculated as trivalent, with its 4f electrons held in the core, so their moment and levels are left out. Its PAW file is pslibrary's, regenerated with an added f projector that was set by agreement with VASP.", "The gap in r²SCAN is usually too narrow, but the 4f levels that are left out, above all Pr's and Tb's, can really lie inside a wide gap, and make the real one narrower still."], "caution": "Some of these results are doubtful; see the notes after them.", "values": {"net_doping_per_cm3": [1e+18, 1e+19, 1e+20, 1e+21], "seebeck_coefficient_microvolt_per_K": {"300 K": [-529, -332, -151, -41], "600 K": [-620, -422, -230, -80], "900 K": [-675, -477, -282, -115]}, "seebeck_coefficient_with_scattering_by_density_of_states_microvolt_per_K": {"300 K": [-478, -284, -113, -22], "600 K": [-570, -372, -184, -45], "900 K": [-622, -424, -230, -70]}, "seebeck_coefficient_by_axis_microvolt_per_K": {"a": {"300 K": [-530, -333, -152, -42], "600 K": [-622, -424, -232, -83], "900 K": [-678, -480, -286, -120]}, "c": {"300 K": [-527, -330, -148, -36], "600 K": [-614, -417, -224, -69], "900 K": [-663, -465, -270, -95]}}, "conductivity_over_relaxation_time_1e18_per_ohm_m_s": {"300 K": [0.055, 0.55, 5.4, 48], "600 K": [0.053, 0.53, 5.2, 48], "900 K": [0.051, 0.51, 5.0, 46]}, "conductivity_over_relaxation_time_by_axis_1e18_per_ohm_m_s": {"a": {"300 K": [0.061, 0.61, 6.1, 56], "600 K": [0.06, 0.6, 5.9, 56], "900 K": [0.058, 0.58, 5.8, 55]}, "c": {"300 K": [0.041, 0.41, 4.0, 33], "600 K": [0.038, 0.38, 3.8, 32], "900 K": [0.036, 0.36, 3.5, 29]}}, "fermi_level_above_the_conduction_band_bottom_eV": {"300 K": [-0.09, -0.03, 0.05, 0.26], "600 K": [-0.24, -0.12, 0.01, 0.25], "900 K": [-0.42, -0.24, -0.05, 0.23]}, "conductivity_mass_in_electron_masses": {"300 K": [0.52, 0.52, 0.52, 0.58], "600 K": [0.54, 0.54, 0.54, 0.59], "900 K": [0.56, 0.56, 0.56, 0.61]}, "seebeck_mass_in_electron_masses": {"300 K": [1.3, 1.3, 1.3, 1.4], "600 K": [1.3, 1.3, 1.3, 1.4], "900 K": [1.4, 1.4, 1.4, 1.4]}, "highest_power_factor_over_relaxation_time_1e10_W_per_m_K2_s": {"300 K": 12, "600 K": 34, "900 K": 62}, "doping_at_that_power_factor_per_cm3": {"300 K": 1e+20, "600 K": 4e+20, "900 K": 7e+20}, "seebeck_coefficient_at_that_power_factor_microvolt_per_K": {"300 K": -130, "600 K": -135, "900 K": -133}, "gap_of_these_bands_eV": 3.25}, "structure": {"cell": {"a": 3.931, "c": 19.821}, "sites": [["Na", "3a", 0, 0, 0], ["Er", "3b", 0, 0, 0.5], ["S", "6c", 0, 0, 0.2421]], "relaxed_in": "r²SCAN", "starting_structure": "a measured one from the Crystallography Open Database"}, "ground_state": {"method": "r²SCAN", "program": "our DFT code", "energy_above_hull_meV_per_atom": 0, "magnetic_order_without_4f_moments": "none"}, "notes_on_the_results": {"notes": ["The bands are r²SCAN's, corrected by a fit to HSE06's own levels at 58 k-points. Near the edges the fit misses a point that is left out of it by about 1 meV, on average.", "The bands have a gap of 3.25 eV, against a gap of 2.71 eV in r²SCAN. The 4f electrons of Er are held in the core. That leaves out their moments, which would scatter the carriers, and their levels, which may lie in the gap and trap them.", "Within 0.3 eV of their bottom, the conduction bands have minima at the zone-boundary point k = (0, 0.5, 1) (3 valleys). Here k is in the reciprocal axes of the conventional cell. Valleys with a barrier of under 15 meV between them count as one.", "These bands leave out spin–orbit coupling, which our DFT code can't give with the PAW files that we made to hold 4f in the core. It would change the coefficient wherever it splits or moves a band's edge. In VASP's r²SCAN, the bands have a gap of 2.66 eV with it, and a gap of 2.72 eV without.", "The remaining notes are on the crystal's structure and ground state.", "Learned potentials relaxed some other structures of this formula and put them higher, and DFT didn't calculate them, so one may still be lower."]}, "run_times": {"this_property": ["Our DFT code, r²SCAN single point with band energies, 5 runs (4 atoms, 108 k-points): from 6 s (bands at 18 k-points) to 13 s (bands at 169 k-points) on 4 vCPUs, summing to 43 s.", "Gaussian-process model of a hybrid's correction to the bands, 3 runs: 1 to 2 s each on 4 vCPUs (Intel Xeon), summing to 5 s.", "Our DFT code, HSE06 single point with band energies, 2 runs (4 atoms, 64 k-points, light settings): 63 s (bands at 20 k-points) and 83 s (bands at 28 k-points) on 16 vCPUs (AMD EPYC).", "BoltzTraP2, band interpolation and Boltzmann transport (4 atoms, 4 bands, 306 irreducible k-points): 8 s on 4 vCPUs (Intel Xeon).", "BoltzTraP2, band interpolation and search for valleys (4 atoms, 4 bands, 306 irreducible k-points): 6 s on 4 vCPUs (Intel Xeon).", "Together these used 43 vCPU-minutes."]}}